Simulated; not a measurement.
{"formula": "AgCuHgGeS4", "space_group": "I-4", "property": "Bader charges", "method": {"name": "r²SCAN, with Bader's analysis of the density", "program": "our DFT code", "known_error": "In our tests on over 100 crystals, our DFT code's and VASP's mean charges of an element differed by 0.01 e in the median, and by about 0.3 e at most, in perchlorates, where our DFT code's match a calculation with all the electrons."}, "notes": ["A Bader charge is not an oxidation state: in a salt it's usually smaller, and in an alloy it also counts how the atoms share the space.", "Our own script averages the atoms' charges, and gives any maximum of the density on a bond between two like atoms of a non-metal or metalloid to those atoms.", "The values leave out spin–orbit coupling.", "The remaining notes are on the crystal's structure and ground state.", "The ground state's two gaps alone don't show whether spin–orbit coupling has inverted the bands.", "r²SCAN puts Cu's and Ag's filled d levels too high, so such a compound's gap is typically 0.6 to 1.1 eV too narrow, and can close."], "values": {"mean_charges_e": {"Ag": 0.43, "Cu": 0.56, "Hg": 0.61, "Ge": 1.38, "S": -0.74}, "mean_basin_volumes_Å3": {"Ag": 21.4, "Cu": 13.8, "Hg": 24.4, "Ge": 13.5, "S": 24.5}}, "structure": {"cell": {"a": 5.632, "c": 10.805}, "sites": [["Ag", "2a", 0, 0, 0], ["Cu", "2b", 0, 0, 0.5], ["Hg", "2c", 0, 0.5, 0.25], ["Ge", "2d", 0, 0.5, 0.75], ["S", "8g", 0.2051, 0.2579, 0.6237]], "relaxed_in": "r²SCAN", "starting_structure": "a calculated one from the Open Quantum Materials Database"}, "ground_state": {"method": "r²SCAN", "program": "our DFT code", "energy_above_hull_meV_per_atom": 6, "magnetic_order": "none"}, "run_times": {"this_property": ["Our DFT code, r²SCAN single point with Bader charges (8 atoms, 245 k-points): 10 s on 4 vCPUs (AMD EPYC)."]}}